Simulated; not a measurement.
{"formula": "CuMgVO4", "space_group": "Cmcm", "property": "band gap", "method": {"name": "HSE06, without phonons or spin–orbit coupling, but for the values that name the coupling", "program": "dft", "known_error": "In our tests on 25 oxides of early transition metals to which it gave 2 to 4 eV, HSE06 missed the measured gap, mostly an edge of absorption, by 0.4 eV on average, and was usually too wide."}, "notes": ["HSE06's band edges were sought on its k-mesh, at points where the ground state's bands lie at or near their edges, and where its own levels pointed to a narrower gap. So a place that symmetry doesn't fix is usually taken from those bands, and is only rough.", "Coordinates of k are in the reciprocal axes of the conventional cell.", "The remaining notes are on the crystal's structure and ground state.", "r²SCAN binds monovalent Cu in oxides too weakly against divalent Cu and the metal, by about 0.1 eV for each Cu atom in our test against measurement. So it makes Cu₂O unstable against CuO and Cu, though the real one is stable."], "values": {"band_gap_eV": 2.64, "gap_type": "indirect", "valence_top_at": "near k = (0, 1, 0.4)", "conduction_bottom_at": "Γ", "least_direct_gap_eV": 2.84, "least_direct_gap_at": "near k = (0, 1, 0.27)", "band_gap_with_spin_orbit_eV": 2.62}, "structure": {"cell": {"a": 5.7, "b": 8.625, "c": 6.245}, "sites": [["Cu", "4c", 0, 0.3363, 0.25], ["Mg", "4a", 0, 0, 0], ["V", "4c", 0, 0.6436, 0.25], ["O", "8f", 0, 0.2412, 0.5299], ["O", "8g", 0.2479, 0.0231, 0.25]], "relaxed_in": "r²SCAN", "starting_structure": "a calculated one from the Materials Project"}, "ground_state": {"method": "r²SCAN", "program": "dft", "energy_above_hull_meV_per_atom": 19, "band_gap_eV": 1.36, "magnetic_order": "none"}, "notes_on_the_results": {"notes": ["The gap with spin–orbit coupling is HSE06's, less the 0.02 eV that the coupling takes from the gap in r²SCAN on this structure."]}, "run_times": {"this_property": ["HSE06 single point with band energies (14 atoms, 180 k-points, bands at 3 k-points): 65 s on 16 vCPUs (AMD EPYC).", "r²SCAN+SOC single point with band energies (14 atoms, 60 k-points, with a search for the band edges): 2.2 min on 16 vCPUs (AMD EPYC).", "Together these used 52 vCPU-minutes.", "Of these, the runs added for a study of the band edges with spin–orbit coupling used 35 vCPU-minutes."]}}